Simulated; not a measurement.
{"film": "amorphous InGaZnO₄ of low density (5.24 g/cm³)", "defect": "one Cl in place of an O", "series": "Cl atoms in place of O in amorphous InGaZnO₄ of low density (5.24 g/cm³), from site to site", "method": "Plane-wave PAW DFT in our DFT code, at the one k-point (¼, ¼, ¼) and at the film's own fixed lattice. r²SCAN found the structures, with the middle of a smooth cutoff at 330 eV in the searches and then at 540 eV. HSE06, DD-PBE0 and HISS are single points at those structures, at 510 eV. DD-PBE0 has 1/ε∞ = 0.307 of exact exchange, by the film's calculated ε∞, and HISS is a double range-separated hybrid. An even number of electrons was relaxed without spin, and then tested for a lower magnetic state in r²SCAN, but not in the hybrids. \"HSE06, relaxed\" is no single point, but has each structure converged again in HSE06. At each charge DFT relaxed starting structures about the site. Where a first round of those gave a form of the wanted sort, with an even number of electrons, a learned potential proposed more. The lowest form of that sort was taken, which needn't be the lowest in the cell. Where hops were searched, it then settled, step by step, into any lower minimum that it reaches with its charge kept, either over less than 0.2 eV or, if that minimum is no hop away, by a way no higher than its lowest hop. The film wasn't annealed about it. At +1 it's the ion Cl⁻ at the chosen O's site, or within 2.5 Å of it. At −1, r²SCAN searched for a form that traps two further electrons on metals, of which one lies within 4.2 Å of that site or of the ion. Where there is none, or the level (+1/−1) lies over the conduction edge, it's a shallow donor as far as this search shows, and any such trap is at most metastable. Its starts had the ion at or beside its site, so that form and level are for an ion that has had no time to diffuse away. Parting into a neutral vacancy and a distant ion is often lower, and is estimated apart, where both were calculated. That adds the vacancy's formation energy to that of the added ion that is its cell's lowest in r²SCAN, with no interaction or barrier. Charge 0 wasn't searched, since all three traps of one electron that we tested gave it to the band in a larger cell. A formation energy has the Fermi level at the same method's conduction edge, counts Cl from ½Cl₂ and O from ½O₂ at rest, and has Kumagai and Oba's correction for a charge's images. A level (q/q′) is the Fermi level at which those charges' lowest forms tie. Unless they say otherwise, levels are counted from the same method's conduction edge in the perfect cell, with its atoms at rest, so a positive one is in the band. The valence edge is that cell's highest filled level, and a level under it means that the holes would rather be in the band. Two charges' forms may lie at different places, and what is calculated from both then includes the energy of that move. The edges are from a 2×2×2 mesh through Γ. Electrons that spread over more than a quarter of the atoms are the band's, and give no value. Atoms' charges and spins, lengths and harmonic wavenumbers are r²SCAN's, the last with all but the defect's own atoms held. A free energy adds the ideal gases, those atoms' modes and an O₂'s spin states, less the chosen O's three modes for each O of the film that those atoms include or replace, and no other change in the film's vibrations or edges. To see whether the glass itself had relaxed, each of r²SCAN's forms was undone and relaxed, which can miss a gain. A form one hop away wasn't, and may include one. It's the end of a hop that was recorded, and others may end lower. In, Ga and Zn count as bonded to O, F or N within 2.65, 2.35 and 2.5 Å, and to Cl within 0.35 more. Two anions are bonded within 2.1 Å, or 2.3 with Cl. A metal's count of O leaves out an added O₂. Its bond to O is broken or made if it passes that length by 0.15 Å on both sides. Coordinates are in Å from the middle of the defect's anions, or from the O that has most of a lone hole, as are a form's distances to the chosen site and to other forms. The film's change leaves out any atom that is added or taken out, with its bonds.", "film's_making": "The film is modelled by 8 cubic, periodic and stoichiometric cells of 168 atoms, with no surface and no hydrogen of their own. A learned potential cooled each from a melt, at 10 K/ps from 1,900 to 700 K, in a swollen box that it then released, which left it less dense, with wider voids. r²SCAN relaxed the cells to zero pressure, though a cube keeps a shear stress of about 1 GPa, and aged them: it put a vacancy (neutral, and +2) or a proton at each O, or a hydride beside each metal atom, relaxed, undid that and relaxed again, and kept any form that was over 0.04 eV lower with no O–O or metal–metal bond. A wider search can still find lower ones. A sputtered or ALD film isn't made so, and its structure may differ.", "known_errors": "At 30 sites of ten such defects in three compositions, r²SCAN's search was repeated with up to twice the starts and other random shakes. Of their 55 forms, 51 kept their energy within 0.05 eV. The other four differed by 0.3 to 0.5 eV (20 to 35% of r²SCAN's mean gap), two each way, so a search can miss a lower form. The two that fell were among the five traps beside F or Cl, so the level (+1/−1) may well be too high, there by 0.15 eV. In cells four times as large, relaxed again in r²SCAN at the lower cutoff and with no new search, 55 formation energies moved by 0.13 eV, and 39 levels by 0.12 (root mean squares; both about 9% of that gap). Those of charged added O, of two holes and of two trapped electrons moved by up to 0.5. At the same structures, 16 r²SCAN levels differed in VASP by 0.04 eV, and 47 formation energies by 0.08 (root mean squares; 3 and 6% of that gap). At 15 sites this defect's formation energy at +1 was higher there, by 0.13 eV (9%) on average, for a reason that we haven't traced. From each method's conduction edge, 27 two-electron levels of added O, and of N, F or Cl in an O's place, lay on average 0.60 eV higher in r²SCAN than in the RPA with G₀W₀'s edge, and 0.42 higher in HSE06 (20 and 14% of G₀W₀'s gap). DD-PBE0's and HISS's differed from the RPA's by 2 and 4% of it (root mean squares).", "lab_check": "No energy or level of this defect in an amorphous film was compared with a measurement, so those and their trends with composition are unchecked. In crystals, the enthalpies of making ZnCl₂, GaCl₃ and InCl₃ from their metals' oxides and Cl₂, with O₂ given off, were compared with measured ones, at 298 K and with r²SCAN's harmonic modes. HSE06's were 0.06 eV off for each Cl (a root mean square; 25% of these small enthalpies), within our bar of 0.2 eV, r²SCAN's 28%, DD-PBE0's 24% and HISS's 9%. HSE06's changes between metals were off by 12% of the measured changes, within our bar of 50%. None has dispersion, which would lower these open crystals, so errors may cancel there. HSE06's gap of amorphous InGaZnO₄ is 21% under measured ones, and DD-PBE0's and HISS's are 8 to 9% over.", "cell": {"atoms": "In24 Ga24 Zn24 O96", "side_Å": 13.5, "film's_density_g/cm³": 5.24}, "site": "cell 4, site 124 (In2Zn2), an O that was chosen at random, apart from its cell's others", "that_O_in_the_perfect_film": {"its_metals_(and_how_many_O_each_has)": "Zn at 2.02 Å (4 O), Zn at 2.04 Å (5 O), In at 2.22 Å (6 O), In at 2.23 Å (5 O)", "Bader_charge_e": -1.29, "electron's_potential_energy_over_the_mean_at_O_eV": -0.18, "atoms_within_3.5_Å_of_it_xyz": "O 0.00 0.00 0.00; Zn 0.07 -0.85 -1.83; Zn 0.39 1.92 0.54; In -2.03 0.01 0.91; In 1.30 -0.87 1.59; O -1.30 1.99 1.61; O 1.64 1.22 2.11; O -0.51 -1.20 2.68; O -2.11 -2.16 0.64; O 0.88 -2.87 1.02; O 2.22 2.32 -0.26; O 1.26 0.14 -3.02; O 0.17 -2.80 -1.94; O -1.70 -1.09 -2.75; Ga -0.81 -2.84 1.74; O -3.36 0.46 -0.67"}, "cell's_gap_eV": {"r²SCAN": 1.56, "HSE06": 2.66, "DD-PBE0": 3.91, "HISS": 3.53, "HSE06, relaxed": 2.73}, "calculated_static_permittivity_in_the_correction": 10.0, "charges": [{"charge": "+1", "starting_structures": "26", "it_is": "a chloride ion", "its_anions": [{"atom": "Cl", "its_metals_(and_how_many_O_each_has)": "Zn at 2.36 Å (4 O), In at 2.56 Å (4 O), Zn at 2.68 Å (4 O)", "Bader_charge_e": -0.66}], "from_the_chosen_site_Å": 0.45, "film's_change": {"furthest_move": "Zn by 1.08 Å", "move_over_0.5_Å": "1 Zn and 1 In", "bonds_made": "2 In–O and 1 Zn–O"}, "atoms_within_3.5_Å_xyz": "Cl 0.00 0.00 0.00; Zn 0.52 1.98 1.17; In -2.17 0.07 1.35; Zn 0.14 -1.14 -2.42; O 1.40 0.21 -2.75; O -1.26 1.95 2.07; O -2.12 -2.09 1.14; O 1.70 1.00 2.56; O -1.83 -1.22 -2.42; O 0.93 -2.81 1.46; O 2.30 2.36 0.26; O 0.18 -2.92 -1.72; O -3.40 0.49 -0.27; In 2.77 1.35 -1.57; Ga -2.84 0.23 -2.00; O -0.36 -1.27 3.23", "its_own_atoms'_wavenumbers_cm⁻¹": [252, 209, 106], "formation_energy_eV": {"r²SCAN": 0.78, "HSE06": 1.19, "DD-PBE0": 1.7, "HISS": 1.59, "HSE06, relaxed": 1.23}, "of_which_the_images'_correction_in_r²SCAN_eV": 0.11, "to_add_for_a_free_energy_eV": {"against": "1 bar of Cl₂ and 0.2 bar of O₂", "100 °C": -0.05}}, {"charge": "−1", "starting_structures": "41, of which 27 shared their charge with a band, or had no bond to hold it", "it_is": "a chloride ion, with two electrons trapped near it", "its_anions": [{"atom": "Cl", "its_metals_(and_how_many_O_each_has)": "Zn at 2.48 Å (4 O), In at 2.56 Å (5 O), Zn at 2.71 Å (4 O)", "Bader_charge_e": -0.69}], "trapped_electrons": {"of_the_highest_filled_level": "In with 3 O has 25% (and gains 0.76 e), In with 5 O has 5% (and gains 0.14 e)", "closest_of_those_metals": "In–In at 2.95 Å, against 3.21 in the perfect film"}, "from_the_chosen_site_Å": 0.66, "film's_change": {"furthest_move": "O by 1.20 Å", "move_over_0.5_Å": "1 O and 1 Zn", "bonds_broken": "1 In–O", "bonds_made": "2 In–O and 2 Zn–O"}, "atoms_within_3.5_Å_xyz": "Cl 0.00 0.00 0.00; Zn 0.68 1.94 1.39; In -1.98 -0.20 1.60; Zn 0.32 -1.44 -2.27; O 1.58 -0.09 -2.61; O -1.09 1.74 2.28; In 1.74 -1.15 2.37; O -1.66 -1.49 -2.25; Ga -2.66 -0.03 -1.78; O 2.38 2.11 0.30; O -3.23 0.23 -0.05; O -1.94 -2.35 1.19; In 2.93 1.08 -1.43", "its_own_atoms'_wavenumbers_cm⁻¹": [237, 190, 98], "trapped_electrons'_Kohn–Sham_level_from_the_conduction_edge_eV": {"r²SCAN": 0.1, "HSE06": -0.31, "DD-PBE0": -1.27, "HISS": -0.61, "HSE06, relaxed": -0.63}, "formation_energy_eV": {"r²SCAN": 2.4, "HSE06": 2.42, "DD-PBE0": 1.99, "HISS": 2.47, "HSE06, relaxed": 2.33}, "of_which_the_images'_correction_in_r²SCAN_eV": 0.11, "to_add_for_a_free_energy_eV": {"against": "1 bar of Cl₂ and 0.2 bar of O₂", "100 °C": -0.06}}], "between_the_charges'_forms_in_r²SCAN_Å": {"+1 and −1": 0.3}, "levels_from_the_conduction_edge_eV": {"(+1/−1)": {"r²SCAN": 0.81, "HSE06": 0.61, "DD-PBE0": 0.15, "HISS": 0.44, "HSE06, relaxed": 0.55}}, "stablest_of_these_charges_at_the_conduction_edge,_before_any_hop": {"r²SCAN": "+1", "HSE06": "+1", "DD-PBE0": "+1", "HISS": "+1", "HSE06, relaxed": "+1"}, "those_methods_agree_on_it": true, "formation_energy_of_this_site's_bare_vacancy,_before_any_settling_elsewhere,_by_charge_eV": {"+2": {"r²SCAN": 3.72, "HSE06": 4.04, "DD-PBE0": 5.19, "HISS": 5.05, "HSE06, relaxed": 4.11}, "0": {"r²SCAN": 4.01, "HSE06": 3.85, "DD-PBE0": 3.93, "HISS": 4.23, "HSE06, relaxed": 3.84}}, "energy_of_filling_it_from_½Cl₂,_with_electrons_at_the_conduction_edge_eV": {"from charge 0 to +1": {"r²SCAN": -3.22, "HSE06": -2.65, "DD-PBE0": -2.23, "HISS": -2.64, "HSE06, relaxed": -2.61}, "from charge +2 to +1": {"r²SCAN": -2.93, "HSE06": -2.85, "DD-PBE0": -3.49, "HISS": -3.46, "HSE06, relaxed": -2.87}}, "if_it_parts_into_that_vacancy_and_a_distant_ion": {"added_ions_compared_in_this_cell": 1, "formation_energy_of_the_lowest_at_−1_eV": {"r²SCAN": -1.56, "HSE06": -1.43, "DD-PBE0": -2.0, "HISS": -1.89, "HSE06, relaxed": -1.47}, "its_sum_with_the_neutral_vacancy's_eV": {"r²SCAN": 2.45, "HSE06": 2.42, "DD-PBE0": 1.93, "HISS": 2.34, "HSE06, relaxed": 2.37}, "that_sum_over_the_searched_form_at_−1_eV": {"r²SCAN": 0.05, "HSE06": 0.0, "DD-PBE0": -0.06, "HISS": -0.14, "HSE06, relaxed": 0.04}, "level_(+1/−1)_with_that_sum,_from_the_conduction_edge_eV": {"r²SCAN": 0.83, "HSE06": 0.61, "DD-PBE0": 0.12, "HISS": 0.37, "HSE06, relaxed": 0.57}}, "notes": ["At charge −1, in r²SCAN, the highest filled level lies over the conduction edge or within 0.3 eV of it, so in a larger cell the band may take its electrons.", "In r²SCAN, HSE06, DD-PBE0, HISS and relaxed HSE06 it's a shallow donor here, unless the ion can leave its site behind, and this form at −1 is at most metastable."], "note_on_the_runs": "A run of rough relaxations has up to four, with the time of all and the steps of the longest.", "run_times": ["rough r²SCAN relaxations of a search, in our DFT code, 22 runs (168 atoms): 157 to 2,427 s each on 4 vCPUs (AMD EPYC, Intel Xeon).", "relaxations with a learned potential, and not DFT (168 atoms): 6 s on one shared H100.", "r²SCAN relaxation and single point, in our DFT code, 2 runs (168 atoms): 311 to 344 s each on 8 vCPUs (Intel Xeon).", "single points in HSE06, DD-PBE0, HISS, with the search for lower states, in our DFT code, 3 runs (168 atoms): 43 to 44 s each on one H100.", "HSE06 relaxation and single point, in our DFT code, 3 runs (168 atoms): 23 to 34 s each on one H100.", "r²SCAN force constants by finite differences, in our DFT code, 3 runs (168 atoms): 287 to 370 s each on 8 vCPUs (AMD EPYC, Intel Xeon).", "the molecule Cl₂ in each method, with its modes, in our DFT code (2 atoms): 120 s on 8 vCPUs (AMD EPYC).", "the molecule O₂ in each method, in our DFT code (2 atoms): 46 s on one H200.", "rough r²SCAN relaxations of a search, in our DFT code (168 atoms): 11 s on one H200.", "r²SCAN relaxation and single point, in our DFT code (168 atoms): 18 s on one H200.", "single points in r²SCAN, HSE06, DD-PBE0, HISS, with the search for lower states, in our DFT code (168 atoms): 125 s on one H200.", "single points in HSE06, with the search for lower states, in our DFT code (168 atoms): 43 s on one H100."]}